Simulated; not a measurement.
{"formula": "AgCuPO4", "space_group": "P2_1/c", "property": "band gap and magnetic moments under pressure", "method": {"name": "r²SCAN, from cells of slightly less and more volume with the shape and atoms relaxed, at 0 K", "program": "dft", "known_error": "In our tests of r²SCAN on nine mostly stiff crystals without moments, the gap's dE/d ln V was on average 1.0 eV from the measured one and its dE/dP 7 meV per GPa, though a soft crystal's error per GPa can be many times that, and those tests say nothing of a magnet's slopes."}, "notes": ["The remaining notes are on the crystal's structure and ground state.", "r²SCAN binds monovalent Cu in oxides too weakly against divalent Cu and the metal, by about 0.1 eV for each Cu atom in our test against measurement. So it makes Cu₂O unstable against CuO and Cu, though the real one is stable.", "r²SCAN can choose the wrong magnetic order, or give one to a crystal that really has none."], "caution": "Some of these results are doubtful; see the notes after them.", "values": {"gap_slope_with_pressure_meV_per_GPa": 7.9, "gap_slope_with_log_volume_eV": -0.49, "least_direct_gap_slope_with_log_volume_eV": -0.5, "log_moment_slope_with_log_volume": 0.07, "hydrostatic_bulk_modulus_GPa": 62.3}, "structure": {"cell": {"a": 7.865, "b": 5.594, "c": 7.535, "beta": 98.68}, "sites": [["Ag", "4e", 0.0688, 0.1195, 0.3071], ["Cu", "4e", 0.4076, 0.1203, 0.6384], ["P", "4e", 0.2754, 0.6172, 0.4912], ["O", "4e", 0.1053, 0.7473, 0.4892], ["O", "4e", 0.2723, 0.0143, 0.8123], ["O", "4e", 0.3109, 0.0592, 0.1519], ["O", "4e", 0.4274, 0.6965, 0.0192]], "relaxed_in": "r²SCAN", "starting_structure": "a measured one from the Crystallography Open Database"}, "ground_state": {"method": "r²SCAN", "program": "dft", "energy_above_hull_meV_per_atom": 3, "band_gap_eV": 1.0, "magnetic_order": "antiferromagnetic"}, "notes_on_the_results": {"notes": ["With 2% less and more volume (steps of 0.02 in ln V), and the shape and atoms relaxed, in the same magnetic order, the pressure changes by +1.32 and −1.17 GPa, which is a bulk modulus of 62.3 GPa. Each 1% of volume changes a by 0.51%, b by −0.11% and c by 0.45%, and the angles too.", "The r²SCAN gap changes by +10 meV when squeezed and by −10 meV when stretched, so dE/d ln V is −0.49 eV and dE/dP is 7.9 meV per GPa.", "The gap stays direct, so the least direct gap has nearly the same slope.", "The integral of the spin density's size, which is 0.14 μB per atom, changes by −0.12% when squeezed and by +0.15% when stretched, so d ln m/d ln V is 0.07.", "A slope of under 1 eV in the volume is within the method's error, so even its sign is unsure.", "The remaining notes are on the crystal's structure and ground state.", "Without a U, the gap in r²SCAN of a compound with moments on an open d shell can be several times too narrow."]}, "run_times": {"this_property": ["r²SCAN relaxation in a fixed cell, 7 runs (28 atoms, 120 k-points, spin-polarised): from 83 s (2 steps) to 3.1 min (6 steps) on 16 vCPUs (AMD EPYC), summing to 15 min.", "r²SCAN single point with band energies, 3 runs (28 atoms, 120 k-points, bands at 59 k-points, spin-polarised): 62 to 85 s each on 16 vCPUs (AMD EPYC), summing to 3.6 min.", "Together these used 5.0 vCPU-hours."]}}